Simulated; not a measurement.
{"formula": "V4Mn5Ru", "space_group": "P4/mmm", "property": "optical response and colour of a metal", "method": {"name": "r²SCAN", "program": "dft", "known_error": "In our tests on 21 metals, its reflectance near 633 nm missed the measured one by 4 percentage points in the median, but by 19 to 28 in copper, TiN and AuAl₂, and in an earlier test by 38 in VN."}, "notes": ["The spectrum is that of independent particles, without local fields or spin–orbit coupling. The free electrons' damping isn't calculated, but taken as 0.1 eV. The transitions between bands are smeared by 0.1 eV, and their lifetimes, which would smooth peaks and dips, are left out.", "A reflectance is a flat surface's at normal incidence, and the colour is that of its mirror reflection in daylight. They and ε are means over polarisations. The film is free-standing and has that mean ε, and the sunlight is AM1.5G. The sphere is far smaller than the wavelength, and a value for a range is a mean over photon energy.", "These are the figures of the magnetic order that is given, and can change much with that order. The plasma energy and colour can be far off if the moments are false.", "The lowest plasmon is taken as the first energy at which ε₁ rises through zero with an ε₂ under 2, or under 5 if that zero is sharp. The strongest peak of energy loss can lie far higher. Over 8 eV ε₁ often grazes zero, so the plasmon can be many eV wide, and another zero could have counted. Its energy hasn't been tested against measurement.", "The remaining notes are on the crystal's structure and ground state.", "r²SCAN can give a metal moments that are too large, or that the real one lacks, and can choose the wrong order.", "r²SCAN's large moments on V or Mn made several metals' volumes over 5% too large in our tests."], "structure": {"cell": {"a": 2.992, "c": 14.934}, "sites": [["V", "2g", 0, 0, 0.0995], ["V", "2g", 0, 0, 0.2988], ["Mn", "1c", 0.5, 0.5, 0], ["Mn", "2h", 0.5, 0.5, 0.1996], ["Mn", "2h", 0.5, 0.5, 0.3988], ["Ru", "1b", 0, 0, 0.5]], "relaxed_in": "r²SCAN", "starting_structure": "a calculated one from the Alexandria database"}, "values": {"unscreened_plasma_energy_of_free_electrons_eV": 3.57, "least_unscreened_plasma_energy_over_polarisations_eV": 2.93, "polarisation_of_plasmon_and_onset": "across c", "lowest_plasmon_eV": 15.32, "interband_onset_eV": null, "reflectance_percent": {"450 nm": 53, "550 nm": 52, "633 nm": 51, "650 nm": 51}, "permittivity_at_633_nm": {"ε1": 10, "ε2": 22}, "interband_ε2": {"0.5 eV": 55, "0.75 eV": 37, "1 eV": 23, "1.25 eV": 17, "1.5 eV": 23, "2 eV": 22, "3 eV": 27, "5 eV": 9.5}, "colour_CIELAB": {"L*": 77, "a*": 0, "b*": -2, "C*": 2}, "sunlight_absorbed_by_an_opaque_piece_percent": 45, "daylight_through_a_10_nm_film_percent": 19, "width_of_hyperbolic_range_eV": 0.0, "absorption_of_a_small_sphere_in_water_um2_per_um3": {"400 to 700 nm": 8.8, "700 to 1350 nm": 5.2}, "mean_interband_ε2_from_800_to_2500_nm": 28}, "ground_state": {"method": "r²SCAN", "program": "dft", "energy_above_hull_meV_per_atom": 38, "magnetic_order": "ferrimagnetic"}, "notes_on_the_results": {"notes": ["The free electrons' plasma energy is 3.57 eV (3.8 across c and 2.9 along c). The plasmon is given for light polarised across c, where the crystal conducts best. That polarisation's ε₁ first rises through zero at 1.07 eV, but with an ε₂ of 21 that is too damped to count as a plasmon. The lowest zero that is sharp, or has little loss, is the plasmon at 15.32 eV.", "Up to 8 eV, the mean ε₂ of the transitions between bands has a local peak of 27 at 3.0 eV. For light polarised across c, the ε₂ of the transitions between bands is already over 1 at 0.3 eV, the lowest energy that is looked at, so no onset is given. A clear window, in which it stays under 1 just above the plasmon, is looked for only where the plasmon lies under 5 eV.", "Between 0.5 and 5 eV, a small sphere of it in water absorbs with its most prominent peak at 1.19 eV, where its cross-section for each volume is 6.3 μm² per μm³ and ε is 1.6 + 16i for the polarisation that absorbs most. By 5 eV that cross-section has risen further, to 48. The sphere's plasmon needs ε₁ near −3.5 and a small ε₂.", "From 1.08 eV to 1.16 eV, ε₁ is negative for one polarisation and positive for another. But to count as hyperbolic it has to be larger in size than ε₂ in both, and no such range is 0.05 eV wide. Within that stretch it comes nearest at 1.14 eV, where ε is 2.0 + 20i across c and −2.2 + 18i along c."]}, "run_times": {"this_property": ["r²SCAN single point with independent-particle optics (10 atoms, 676 k-points, 338-point k-mesh for the optics, 170 bands, k·p interpolation between the k-points, spin-polarised): 4.9 min on 4 vCPUs (Intel Xeon)."]}}